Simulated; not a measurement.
{"formula": "SnNb2O6", "space_group": "C2/c", "property": "relaxed structure and ground state", "method": {"name": "r²SCAN+D3", "program": "dft", "in_general": "The crystal is relaxed with density functional theory in a plane-wave PAW code, using r²SCAN+D3, with spin. That is r²SCAN, a meta-GGA functional, with the D3(BJ) correction for dispersion forces. DFT starts from a learned potential's guess (PET-MAD or PET-OMat) where that lies near the starting structure, and from the starting structure too where the guess goes far. A few collinear magnetic orders are tried wherever a moment survives, and the relaxation keeps the starting symmetry unless such an order lowers it. All this is at 0 K, for perfectly ordered crystals, without zero-point energy, spin–orbit coupling or a Hubbard U. D3 adds an attraction between pairs of atoms, whose strength goes by their elements and their numbers of neighbours. It is used with Becke–Johnson damping and without its three-body term. D4 has one, but its pair terms differ too, since they depend on charges and have other fitted numbers. In the binding between layers, chains or molecules, that difference outweighed the triples in about half of 38 crystals that we compared. For some elements the pairs' strength can change abruptly with the number of neighbours, which put steps of up to 75 meV per atom in the energies of their measured crystals as we scaled the cells. Such steps turned up with Cr, Mn, Fe, Co, Ni, Ge, Mo, Tc, Ru, Pd, In, Sn, W, Re, Tl and Pb, though seldom with some of them."}, "notes": ["The dispersion term of r²SCAN+D3 can change abruptly with an atom's number of neighbours. As we scaled measured crystals' cells, this put steps of up to 6 meV per atom in the energies of some with Sn. We didn't check this crystal or its elements' references for such a step. One could make its cell and energy wrong."], "values": {"volume_Å3_per_atom": 12.87, "density_g_per_cm3": 5.74, "formation_energy_eV_per_atom": -2.599, "band_gap_eV": 1.9, "least_direct_gap_eV": 2.0, "magnetic_order": "none"}, "structure": {"cell": {"a": 17.093, "b": 4.878, "c": 5.558, "beta": 91.14}, "sites": [["Sn", "4e", 0, 0.2307, 0.25], ["Nb", "8f", 0.1695, 0.2402, 0.6754], ["O", "8f", 0.0726, 0.0795, 0.5918], ["O", "8f", 0.1428, 0.4584, 0.9303], ["O", "8f", 0.2191, 0.0625, 0.3505]], "relaxed_in": "r²SCAN+D3", "starting_structure": "a measured one from the Crystallography Open Database", "before_relaxation": {"space_group": "C2/c", "cell": {"a": 17.093, "b": 4.877, "c": 5.558, "beta": 90.85}, "sites": [["Sn", "4e", 0, 0.2405, 0.25], ["Nb", "8f", 0.1699, 0.2419, 0.6723], ["O", "8f", 0.0731, 0.0799, 0.5987], ["O", "8f", 0.1426, 0.4581, 0.9308], ["O", "8f", 0.2192, 0.0632, 0.3527]]}}, "measured": ["Measured at an unlisted temperature: a = 17.093 Å, b = 4.877 Å, c = 5.558 Å and β = 90.85° (Ercit and Černý, The Canadian Mineralogist 26, 899, 1988; COD 9004194). The relaxed volume is the same. In the measured cell, the relaxed fractional coordinates put every atom within 0.05 Å of its measured place."], "notes_on_the_results": {"notes": ["Relaxed SnNb₂O₆: space group C2/c, 18 atoms in the primitive cell, 12.87 Å³ per atom, 5.74 g/cm³", "Neighbours: Sn has 4 O (2 at 2.16 and 2 at 2.37 Å) [SnO₄, all to one side, with angles of 76, 79, 91 and 144°]. Nb has 6 O at 1.84 to 2.19 Å [NbO₆ octahedron, uneven bonds, angles 76 to 102°]. O1 has 1 Nb at 1.88 Å and 2 Sn at 2.16 and 2.37 Å. O2 has 2 Nb at 1.84 and 2.05 Å (151° apart). O3 has 3 Nb (1 at 1.95, 1 at 2.14 and 1 at 2.19 Å). The shortest Nb–Nb distance is 3.40 Å, Sn–Sn 3.58 Å and Sn–Nb 3.70 Å.", "Formation energy: −2.599 eV per atom, from grey Sn (space group Fd-3m), bcc Nb (space group Im-3m) and O₂ molecules.", "Magnetism: no moments survive from a start with parallel spins.", "Band gap (r²SCAN+D3): 1.90 eV, indirect, from the zone-boundary point k = (1, 0, 0) to a point near k = (0.97, 0.27, −0.13). The least direct gap is 2.00 eV, at a point near k = (0.98, 0.19, 0.06). Here k is in the reciprocal axes of the conventional cell."]}, "run_times": {"this_calculation": ["r²SCAN+D3 single point (18 atoms, 36 k-points, spin-polarised): 20 s on 4 vCPUs (Intel Xeon).", "r²SCAN+D3 single point (18 atoms, 196 k-points): 7 s on 16 vCPUs (AMD EPYC).", "r²SCAN+D3 relaxation (18 atoms, 36 k-points, 8 steps): 17 s on 16 vCPUs (Intel Xeon).", "r²SCAN+D3 single point with band energies (18 atoms, 36 k-points, bands at 94 k-points): 8 s on 16 vCPUs (AMD EPYC).", "r²SCAN+D3 single point with band energies, 2 runs (18 atoms, 36 k-points): 10 s (bands at 15 k-points) and 14 s (bands at 38 k-points) on 4 vCPUs (Intel Xeon).", "s-dftd3, D3 dispersion energies at several volumes (18 atoms): 1 s on 4 vCPUs (Intel Xeon).", "Together these used 12 vCPU-minutes."]}}